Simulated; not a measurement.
{"formula": "C9H11NO4S", "space_group": "P2_1", "property": "spin–orbit splittings at the band edges", "method": {"name": "r²SCAN with spin–orbit coupling", "program": "dft", "known_error": "In our tests on 11 semiconductors with no atom heavier than tellurium, r²SCAN's split-off energies were typically 5% under the measured ones (in Carrier and Wei, arXiv:cond-mat/0403409), while its gaps are usually too narrow, and its spin splittings have had only one test against measurement (Sakano et al., arXiv:1205.3005)."}, "notes": ["The bands, and so the gap, were made self-consistent with spin–orbit coupling, with no atom moved.", "Coordinates of k are in the reciprocal axes of the conventional cell.", "The remaining notes are on the crystal's structure and ground state.", "In a crystal of molecules, the gap in r²SCAN+rVV10 was typically 35 to 45% narrower than by G₀W₀ in our tests."], "values": {"r²SCAN_gap_without_the_coupling_eV": 4.35, "r²SCAN_gap_with_the_coupling_eV": 4.35, "valence_top_at": "near k = (0.5, 0.46, −0.5)", "conduction_bottom_at": "near k = (0.5, 0, −0.25)", "valence_spin_splitting_meV": 0, "conduction_spin_splitting_meV": 0}, "structure": {"cell": {"a": 9.62, "b": 4.896, "c": 10.539, "beta": 100.78}, "sites": [["C", "2a", 0.0386, 0, 0.1344], ["C", "2a", 0.1302, 0.107, 0.5876], ["C", "2a", 0.1743, 0.1084, 0.4691], ["C", "2a", 0.1934, 0.9318, 0.685], ["C", "2a", 0.2643, 0.1304, 0.1015], ["C", "2a", 0.2809, 0.9328, 0.447], ["C", "2a", 0.3004, 0.7574, 0.6619], ["C", "2a", 0.345, 0.7558, 0.5437], ["C", "2a", 0.3831, 0.3323, 0.1412], ["H", "2a", -0.0137, 1.0092, 0.0335], ["H", "2a", 0.0341, 0.5636, 0.8044], ["H", "2a", 0.0476, 0.2456, 0.6044], ["H", "2a", 0.0772, 0.7933, 0.1587], ["H", "2a", 0.126, 0.2486, 0.3941], ["H", "2a", 0.1639, 0.9358, 0.7793], ["H", "2a", 0.3163, 0.9328, 0.3553], ["H", "2a", 0.3525, 0.5236, 0.0907], ["H", "2a", 0.3937, 0.3767, 0.2444], ["H", "2a", 0.4279, 0.6173, 0.5277], ["H", "2a", 0.4321, 0.8676, 0.9412], ["O", "2a", 0.1553, 0.1899, 0.1588], ["O", "2a", 0.2642, 0.9396, 0.0284], ["O", "2a", 0.2766, 0.4398, 0.854], ["O", "2a", 0.4754, 0.3597, 0.7358], ["N", "2a", 0.4865, 0.7355, 0.893], ["S", "2a", 0.3837, 0.5434, 0.7884]], "relaxed_in": "r²SCAN+rVV10", "starting_structure": "a measured one from the Crystallography Open Database"}, "ground_state": {"method": "r²SCAN+rVV10", "program": "dft", "energy_above_hull_meV_per_atom": 233, "magnetic_order": "none"}, "notes_on_the_results": {"notes": ["Without the coupling, neither edge is a threefold level that lies clear of the other bands, so no split-off energy is given.", "Spins at the valence edge: the band's two branches lie within 1 meV of each other. The edge lies 0.054 Å⁻¹ from the zone-boundary point k = (0.5, 0.5, −0.5), where time reversal makes them meet, and 3.8 meV higher than the band there. That is more than the splitting, so the edge has been moved by something else, and no linear coefficient describes it.", "Spins at the conduction edge: the band's two branches lie within 1 meV of each other. The edge lies 0.152 Å⁻¹ from the zone-boundary point k = (0.5, 0, 0), where time reversal makes them meet, and 1.7 meV lower than the band there. That is more than the splitting, so the edge has been moved by something else, and no linear coefficient describes it.", "The remaining notes are on the crystal's structure and ground state.", "Its volume ends 8% smaller than in the measured structure from which it began. The calculation leaves out thermal and zero-point expansion."]}, "run_times": {"this_property": ["r²SCAN single point, 2 runs (52 atoms): 10 s (24 k-points) and 20 s (80 k-points) on 16 vCPUs (AMD EPYC).", "r²SCAN single point with band energies, 3 runs (52 atoms, 24 k-points): from 19 s (bands at 29 k-points) to 28 s (bands at 57 k-points) on 16 vCPUs (AMD EPYC), summing to 72 s.", "r²SCAN+SOC single point with band energies (52 atoms, 24 k-points, with a search for the band edges over many further k-points): 2.1 min on 16 vCPUs (AMD EPYC).", "Together these used 61 vCPU-minutes."]}}